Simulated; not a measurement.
{"formula": "C12H8CoN2O6", "space_group": "C2/c", "property": "surface energy and band edges", "of": {"face": "(0 0 1)", "terminations": ["Co, with H at 0.42 Å beneath it as cut", "H, with C at 0.22 Å beneath it as cut"]}, "method": {"name": "r²SCAN+rVV10 on a slab", "program": "dft"}, "notes": ["The cut breaks 7.9 Co–O (2.03 to 2.09 Å) and 2.6 C–C (1.54 Å) bonds per nm², for the two new faces together.", "The slab's two sides differ, so its energy and stress are their means, and any pair of numbers is in the order of the terminations.", "The slab is bare and stoichiometric. A learned potential (PET-OMat) chose its cut.", "The remaining notes are on the crystal's structure and ground state.", "Without a U, the gap in r²SCAN+rVV10 of a compound with moments on an open d shell can be several times too narrow.", "r²SCAN+rVV10 can choose the wrong magnetic order, or give one to a crystal that really has none."], "caution": "Some of these results are doubtful; see the notes after them.", "values": {"mean_surface_energy_J_per_m2": null, "ionisation_energy_eV": null, "electron_affinity_eV": null}, "structure": {"cell": {"a": 13.872, "b": 5.447, "c": 15.014, "beta": 95.16}, "sites": [["N", "8f", 0.1619, 0.2509, 0.3695], ["H", "8f", 0.0691, 0.3268, 0.4655], ["H", "8f", 0.1245, 0.0231, 0.0614], ["H", "8f", 0.1752, 0.305, 0.1351], ["H", "8f", 0.2413, 0.3417, 0.7222], ["Co", "4e", 0, 0.4241, 0.25], ["C", "8f", 0.0273, 0.0802, 0.7075], ["C", "8f", 0.1246, 0.2013, 0.4479], ["C", "8f", 0.1574, 0.0054, 0.4994], ["C", "8f", 0.231, 0.147, 0.9724], ["C", "8f", 0.232, 0.1062, 0.3405], ["C", "8f", 0.2328, 0.4097, 0.1093], ["O", "8f", 0.0473, 0.128, 0.1772], ["O", "8f", 0.0473, 0.2834, 0.6751], ["O", "8f", 0.1308, 0.4434, 0.3223]], "relaxed_in": "r²SCAN+rVV10", "starting_structure": "a measured one from the Crystallography Open Database", "slab": {"atoms": 232, "thickness_A": 29.9, "surface_cell": {"a": 7.45, "b": 10.89, "gamma": 111.4}}}, "ground_state": {"method": "r²SCAN+rVV10", "program": "dft", "energy_above_hull_meV_per_atom": 314, "magnetic_order": "antiferromagnetic"}, "notes_on_the_results": {"notes": ["As cut, the slab has an electric field inside, from a polar cut or from charge that passes between its sides, and it wasn't relaxed. Another termination of this face needn't have one. Such a field tilts a slab's levels, and makes its energy depend on its thickness. So its figures are unreliable, and none is given as a value."], "on_the_method": {"known_error": "None applies, since it gives no value."}}, "run_times": {"this_property": ["The learned potential PET-OMat, first guess at the structure, which DFT may not use (116 atoms): 42 s on 4 vCPUs (AMD EPYC).", "The learned potential PET-OMat, screening and relaxations of candidate slabs, 2 runs: 14 s (at most 96 atoms) and 5.1 min (at most 200 atoms, 1 face) on 16 vCPUs.", "r²SCAN+rVV10 single point, 8 runs (spin-polarised): from 54 s (116 atoms, 36 k-points) to 19 min (232 atoms, 12 k-points, cell with vacuum) on 16 vCPUs, summing to 64 min.", "r²SCAN+rVV10 single point (232 atoms, 40 k-points, spin-polarised, cell with vacuum): 34 min on 32 vCPUs (Intel Xeon).", "r²SCAN+rVV10 relaxation in a fixed cell, 2 runs (spin-polarised, cell with vacuum): 7.0 min (116 atoms, 6 k-points, 13 steps) and 16 min (232 atoms, 9 k-points, 6 steps) on 16 vCPUs (Intel Xeon).", "r²SCAN+rVV10 single point with band energies, 2 runs (spin-polarised): 46 s (116 atoms, 8 k-points, bands at 1 k-point) and 24 min (232 atoms, 12 k-points, bands at 17 k-points, cell with vacuum) on 16 vCPUs (Intel Xeon).", "HSE06 single point with band energies (116 atoms, 6 k-points, bands at 3 k-points, spin-polarised): 2.5 min on 32 vCPUs (AMD EPYC).", "HSE06 single point (116 atoms, 6 k-points, spin-polarised, cell with vacuum): 11 min on 16 vCPUs (Intel Xeon).", "Together these used 54 vCPU-hours.", "These runs were for 2 cuts of its faces together."]}}